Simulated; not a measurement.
{"series": "Selective deposition: a molecule's loss from a layer of each inhibitor on amorphous SiO₂ with 4.1 OH per nm², by NH₃ [ammonia]", "what_changes": "the inhibitor", "about": "These values are gathered from the members' own records, and the series may have further members that aren't given here. A pair of members is compared in the methods that have both. The methods disagree on it if two put it in opposite orders, each by more than any stated margin, and it's otherwise too close to tell if one is within that margin. Signs are counted likewise. A percentage is null where the mean size is within the margin. Agreement between methods doesn't show that they're right.", "quantities": [{"quantity": "the energy of the fastest reaction's top, from the reactants, in eV", "methods_and_checks": ["Each member is the first loss from one small, full layer, of a molecule from its better-held half (or of the nearest pairs, for a disulfide). A molecule's going back as it came is left out of the losses by heat. Which sorts were searched depends on what lies near those molecules, such as a proton of the face's, so a difference between members may be their packings' doing. A lower path, or another reaction altogether, may exist. Plane-wave PAW DFT on slabs in the DFT code. Learned potentials proposed the structures, r²SCAN+rVV10 converged them, and any other method is a single point on those. Energies have no zero-point terms. The fastest of the searched reactions is taken for each member, by transition-state theory at 250 °C and 10 Pa, so its sort can change along the series. No rate can exceed the gas's collisions with a site. A star marks what is bound to the surface, and an amorphous face is one small patch, whose sites may not be typical. A product can fall back until its by-product leaves, or until a further step uses it up, which is assumed to take a second. An H atom that splits off an arriving molecule on a metal is assumed not to return. This method's transition states missed our check against measurements: r²SCAN+rVV10 put 18 of 19, mostly of small molecules on silicon and metals, lower against the gas than experiments do, and was off by 0.38 eV on average (76% of their mean size, or 3.7 decades in a rate at 250 °C), and rev-vdW-DF2 by 0.30 eV (59%). A second check judged r²SCAN+rVV10's mean errors by pass marks that we fixed beforehand. Its measurements are mostly of small molecules, and its desorptions mostly of weakly bound ones, near 200 K. The 55 free-energy barriers to desorption from metals were 22% off, mostly too high, which passes, but is no better than guessing one value for all (rev-vdW-DF2 was 30% off, mostly too low, and misses). Without Au and Ag r²SCAN+rVV10's error is 32%, which would miss. The 31 on bare oxides and graphite were 18% off, which passes (rev-vdW-DF2 was 29% off, and misses). The 20 prefactors of desorption were 1.5 decades off, mostly too high, which only just passes, but is no better than guessing one value for all. The 16 free-energy barriers to a first reaction on metals were 26% off, mostly too low, which misses (rev-vdW-DF2 was 26% off, mostly too low, and misses). The 14 free-energy barriers to a layer's decomposition on metals were 51% off, mostly too high, which misses, and is no better than guessing one value for all (rev-vdW-DF2 was 50% off, and misses). The worst was four times too high, in a perfect layer that left its fragments no free site, and 3 more layers gave no value. The 10 chances that a precursor reacts at a collision were 4.2 decades off, too high in 8, which misses, and is no better than guessing one value for all (rev-vdW-DF2 was 4.0 decades off, too high in 8, and misses). About half of those references are our estimates from the dose that saturates a face, whereas the calculation is for its best site. The 12 chances that H₂ or CH₄ reacts at a collision with a metal were 1.6 decades off, too high in 12, which passes (rev-vdW-DF2 was 1.0 decades off, too high in 10, and passes). The 43 full layers' densities were 27% off, which misses. On metals the outcome was right for 42 of 43 molecules that react on heating, and 18 of 27 that leave whole, which misses. Another 5 of its slowest cases hadn't ended. No rate was checked for a precursor of Mo, Ru or Hf, on a native oxide, or for any precursor on a layer. These are calculated steps on ideal slabs, and no forecast of whether or where a film grows, even where the methods agree. A rule that we built on such steps called 22 of 50 published cases of selective deposition rightly (44%), where always saying “no selectivity” gets 25."], "members": [{"member": "AcOH [acetic acid]", "note": "C₂H₃O₂* + NH₃ → AcOH + NH₂*. A stretch of its way has no located saddle, and a higher one may lie there. In r²SCAN+rVV10 its products lie 0.25 eV above that top, which can matter more to its rate. The layer is crowded, in that its weakest molecule gains 0.3 eV less than a lone one in r²SCAN+rVV10. Any one molecule's loss can relieve that, so a fast loss may only thin the layer.", "r²SCAN+rVV10": 0.24, "rev-vdW-DF2": 0.28, "optB88-vdW": 0.28, "HSE06-D3(BJ)": 0.32, "ωB97M-V": 0.37}, {"member": "SiMe₂(NMe₂)₂ [bis(dimethylamino)dimethylsilane]", "note": "C₄H₁₂NSi* + NH₃ → C₄H₁₄N₂Si + H*. The layer is crowded, in that its weakest molecule gains 0.5 eV less than a lone one in r²SCAN+rVV10. Any one molecule's loss can relieve that, so a fast loss may only thin the layer.", "r²SCAN+rVV10": 0.95, "rev-vdW-DF2": 0.9, "optB88-vdW": 0.89, "HSE06-D3(BJ)": 1.01, "ωB97M-V": 1.0}, {"member": "SiMe₃(NMe₂) [(dimethylamino)trimethylsilane]", "note": "C₃H₉Si* + NH₃ → C₃H₁₁NSi + H*. The layer is crowded, in that its weakest molecule gains 0.4 eV less than a lone one in r²SCAN+rVV10. Any one molecule's loss can relieve that, so a fast loss may only thin the layer.", "rev-vdW-DF2": 0.88, "optB88-vdW": 0.89, "HSE06-D3(BJ)": 0.94, "ωB97M-V": 0.94}]}, {"quantity": "the fastest reaction's barrier from the bound molecule, in eV", "methods_and_checks": ["Each member is the first loss from one small, full layer, of a molecule from its better-held half (or of the nearest pairs, for a disulfide). A molecule's going back as it came is left out of the losses by heat. Which sorts were searched depends on what lies near those molecules, such as a proton of the face's, so a difference between members may be their packings' doing. A lower path, or another reaction altogether, may exist. Plane-wave PAW DFT on slabs in the DFT code. Learned potentials proposed the structures, r²SCAN+rVV10 converged them, and any other method is a single point on those. Energies have no zero-point terms. The fastest of the searched reactions is taken for each member, by transition-state theory at 250 °C and 10 Pa, so its sort can change along the series. No rate can exceed the gas's collisions with a site. A star marks what is bound to the surface, and an amorphous face is one small patch, whose sites may not be typical. A product can fall back until its by-product leaves, or until a further step uses it up, which is assumed to take a second. An H atom that splits off an arriving molecule on a metal is assumed not to return. This method's transition states missed our check against measurements: r²SCAN+rVV10 put 18 of 19, mostly of small molecules on silicon and metals, lower against the gas than experiments do, and was off by 0.38 eV on average (76% of their mean size, or 3.7 decades in a rate at 250 °C), and rev-vdW-DF2 by 0.30 eV (59%). A second check judged r²SCAN+rVV10's mean errors by pass marks that we fixed beforehand. Its measurements are mostly of small molecules, and its desorptions mostly of weakly bound ones, near 200 K. The 55 free-energy barriers to desorption from metals were 22% off, mostly too high, which passes, but is no better than guessing one value for all (rev-vdW-DF2 was 30% off, mostly too low, and misses). Without Au and Ag r²SCAN+rVV10's error is 32%, which would miss. The 31 on bare oxides and graphite were 18% off, which passes (rev-vdW-DF2 was 29% off, and misses). The 20 prefactors of desorption were 1.5 decades off, mostly too high, which only just passes, but is no better than guessing one value for all. The 16 free-energy barriers to a first reaction on metals were 26% off, mostly too low, which misses (rev-vdW-DF2 was 26% off, mostly too low, and misses). The 14 free-energy barriers to a layer's decomposition on metals were 51% off, mostly too high, which misses, and is no better than guessing one value for all (rev-vdW-DF2 was 50% off, and misses). The worst was four times too high, in a perfect layer that left its fragments no free site, and 3 more layers gave no value. The 10 chances that a precursor reacts at a collision were 4.2 decades off, too high in 8, which misses, and is no better than guessing one value for all (rev-vdW-DF2 was 4.0 decades off, too high in 8, and misses). About half of those references are our estimates from the dose that saturates a face, whereas the calculation is for its best site. The 12 chances that H₂ or CH₄ reacts at a collision with a metal were 1.6 decades off, too high in 12, which passes (rev-vdW-DF2 was 1.0 decades off, too high in 10, and passes). The 43 full layers' densities were 27% off, which misses. On metals the outcome was right for 42 of 43 molecules that react on heating, and 18 of 27 that leave whole, which misses. Another 5 of its slowest cases hadn't ended. No rate was checked for a precursor of Mo, Ru or Hf, on a native oxide, or for any precursor on a layer. These are calculated steps on ideal slabs, and no forecast of whether or where a film grows, even where the methods agree. A rule that we built on such steps called 22 of 50 published cases of selective deposition rightly (44%), where always saying “no selectivity” gets 25."], "members": [{"member": "AcOH [acetic acid]", "note": "C₂H₃O₂* + NH₃ → AcOH + NH₂*. A stretch of its way has no located saddle, and a higher one may lie there. In r²SCAN+rVV10 its products lie 0.25 eV above that top, which can matter more to its rate. The layer is crowded, in that its weakest molecule gains 0.3 eV less than a lone one in r²SCAN+rVV10. Any one molecule's loss can relieve that, so a fast loss may only thin the layer.", "r²SCAN+rVV10": 0.77, "rev-vdW-DF2": 0.79, "optB88-vdW": 0.88, "HSE06-D3(BJ)": 0.81, "ωB97M-V": 0.85}, {"member": "SiMe₂(NMe₂)₂ [bis(dimethylamino)dimethylsilane]", "note": "C₄H₁₂NSi* + NH₃ → C₄H₁₄N₂Si + H*. The layer is crowded, in that its weakest molecule gains 0.5 eV less than a lone one in r²SCAN+rVV10. Any one molecule's loss can relieve that, so a fast loss may only thin the layer.", "r²SCAN+rVV10": 1.26, "rev-vdW-DF2": 1.19, "optB88-vdW": 1.23, "HSE06-D3(BJ)": 1.28, "ωB97M-V": 1.29}, {"member": "SiMe₃(NMe₂) [(dimethylamino)trimethylsilane]", "note": "C₃H₉Si* + NH₃ → C₃H₁₁NSi + H*. The layer is crowded, in that its weakest molecule gains 0.4 eV less than a lone one in r²SCAN+rVV10. Any one molecule's loss can relieve that, so a fast loss may only thin the layer.", "rev-vdW-DF2": 1.17, "optB88-vdW": 1.28, "HSE06-D3(BJ)": 1.27, "ωB97M-V": 1.3}]}, {"quantity": "the fastest reaction's effective free-energy barrier G at 250 °C and 10 Pa, in eV, such that its rate for a site is (kT/h) exp(−G/kT)", "methods_and_checks": ["Each member is the first loss from one small, full layer, of a molecule from its better-held half (or of the nearest pairs, for a disulfide). A molecule's going back as it came is left out of the losses by heat. Which sorts were searched depends on what lies near those molecules, such as a proton of the face's, so a difference between members may be their packings' doing. A lower path, or another reaction altogether, may exist. Plane-wave PAW DFT on slabs in the DFT code. Learned potentials proposed the structures, r²SCAN+rVV10 converged them, and any other method is a single point on those. Energies have no zero-point terms. The fastest of the searched reactions is taken for each member, by transition-state theory at 250 °C and 10 Pa, so its sort can change along the series. No rate can exceed the gas's collisions with a site. A star marks what is bound to the surface, and an amorphous face is one small patch, whose sites may not be typical. A product can fall back until its by-product leaves, or until a further step uses it up, which is assumed to take a second. An H atom that splits off an arriving molecule on a metal is assumed not to return. This method's transition states missed our check against measurements: r²SCAN+rVV10 put 18 of 19, mostly of small molecules on silicon and metals, lower against the gas than experiments do, and was off by 0.38 eV on average (76% of their mean size, or 3.7 decades in a rate at 250 °C), and rev-vdW-DF2 by 0.30 eV (59%). A second check judged r²SCAN+rVV10's mean errors by pass marks that we fixed beforehand. Its measurements are mostly of small molecules, and its desorptions mostly of weakly bound ones, near 200 K. The 55 free-energy barriers to desorption from metals were 22% off, mostly too high, which passes, but is no better than guessing one value for all (rev-vdW-DF2 was 30% off, mostly too low, and misses). Without Au and Ag r²SCAN+rVV10's error is 32%, which would miss. The 31 on bare oxides and graphite were 18% off, which passes (rev-vdW-DF2 was 29% off, and misses). The 20 prefactors of desorption were 1.5 decades off, mostly too high, which only just passes, but is no better than guessing one value for all. The 16 free-energy barriers to a first reaction on metals were 26% off, mostly too low, which misses (rev-vdW-DF2 was 26% off, mostly too low, and misses). The 14 free-energy barriers to a layer's decomposition on metals were 51% off, mostly too high, which misses, and is no better than guessing one value for all (rev-vdW-DF2 was 50% off, and misses). The worst was four times too high, in a perfect layer that left its fragments no free site, and 3 more layers gave no value. The 10 chances that a precursor reacts at a collision were 4.2 decades off, too high in 8, which misses, and is no better than guessing one value for all (rev-vdW-DF2 was 4.0 decades off, too high in 8, and misses). About half of those references are our estimates from the dose that saturates a face, whereas the calculation is for its best site. The 12 chances that H₂ or CH₄ reacts at a collision with a metal were 1.6 decades off, too high in 12, which passes (rev-vdW-DF2 was 1.0 decades off, too high in 10, and passes). The 43 full layers' densities were 27% off, which misses. On metals the outcome was right for 42 of 43 molecules that react on heating, and 18 of 27 that leave whole, which misses. Another 5 of its slowest cases hadn't ended. No rate was checked for a precursor of Mo, Ru or Hf, on a native oxide, or for any precursor on a layer. These are calculated steps on ideal slabs, and no forecast of whether or where a film grows, even where the methods agree. A rule that we built on such steps called 22 of 50 published cases of selective deposition rightly (44%), where always saying “no selectivity” gets 25."], "members": [{"member": "AcOH [acetic acid]", "note": "C₂H₃O₂* + NH₃ → AcOH + NH₂*. A stretch of its way has no located saddle, and a higher one may lie there. In r²SCAN+rVV10 its products lie 0.25 eV above that top, which can matter more to its rate. In r²SCAN+rVV10 that rate is 10^-2.5 s⁻¹. The layer is crowded, in that its weakest molecule gains 0.3 eV less than a lone one in r²SCAN+rVV10. Any one molecule's loss can relieve that, so a fast loss may only thin the layer.", "r²SCAN+rVV10": 1.61, "rev-vdW-DF2": 1.65, "optB88-vdW": 1.66, "HSE06-D3(BJ)": 1.69, "ωB97M-V": 1.75}, {"member": "SiMe₂(NMe₂)₂ [bis(dimethylamino)dimethylsilane]", "note": "C₄H₁₂NSi* + NH₃ → C₄H₁₄N₂Si + H*. In r²SCAN+rVV10 that rate is 10^-9.4 s⁻¹. The layer is crowded, in that its weakest molecule gains 0.5 eV less than a lone one in r²SCAN+rVV10. Any one molecule's loss can relieve that, so a fast loss may only thin the layer.", "r²SCAN+rVV10": 2.33, "rev-vdW-DF2": 2.28, "optB88-vdW": 2.27, "HSE06-D3(BJ)": 2.39, "ωB97M-V": 2.38}, {"member": "SiMe₃(NMe₂) [(dimethylamino)trimethylsilane]", "note": "C₃H₉Si* + NH₃ → C₃H₁₁NSi + H*. In r²SCAN+rVV10 that rate is 10^-9.3 s⁻¹. The layer is crowded, in that its weakest molecule gains 0.4 eV less than a lone one in r²SCAN+rVV10. Any one molecule's loss can relieve that, so a fast loss may only thin the layer.", "optB88-vdW": 2.33, "HSE06-D3(BJ)": 2.38, "ωB97M-V": 2.38}]}]}